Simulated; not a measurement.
{"material": "amorphous SiO₂/largely crystalline HfO₂ with an oxide layer of 75% Al and 25% Sr", "family": "dipole layers between amorphous silica and largely crystalline hafnia", "design": {"dopant": "Al", "codopant": "Sr", "share": 25}, "added_cations_1e14_per_cm2": {"Al": 5.44, "Sr": 1.81}, "method": "Learned potentials made this structure. NEP89 quenched the two films, and PET-MAD relaxed them, and then, with every mass set to 25 u, melted the middle of the stack at 5000 K, held it at 3200 K for 4.5 ps, cooled it to 1400 K in 9 ps and then to 100 K, and relaxed it. r²SCAN at 500 eV (PAW, Γ point, dipole correction) then relaxed it for up to 12 steps, towards 0.12 eV/Å. Atoms tagged 0 stayed where the potentials put them, and those tagged 2 moved as one body. The undoped stacks' and crystalline oxides' values were calculated beforehand in the DFT code, with the same PAW files. A threshold shift is the vacuum step of a blank, which is the same stack with a layer of HfO₂, less this stack's.", "check_against_measurements": "This method missed its check: for six elements, differences between mean shifts were 0.32 V off, where 0.25 was allowed and predicting no change gives 0.44. That supports a large change's direction, and not its size. The other quantities are unchecked. Measured with Al alone, in other stacks: +40 mV for each 10¹⁴/cm² (Suarez-Segovia et al., IEEE Electron Device Letters), and +0.12 V for 0.56 nm of its oxide (Zheng et al., IEEE Transactions on Electron Devices, 2022). Measured with Sr alone, in other stacks: the most negative of five caps of unknown dose (Kirsch et al., Applied Physics Letters, 2008), whose shifts were 0.25 to 0.6 V in size (Sivasubramani et al., VLSI Symposium 2007).", "limits": "There is no silicon channel, gate metal or fixed charge, and the layer was put at the interface by hand. The potentials have no explicit long-range electrostatics. PET-MAD's energies favour large dipoles more than r²SCAN's do, so it probably exaggerates differences between layers. The slab's free faces can set its gap. The melt's height is fixed by an assumed volume for each oxide, which the added thickness mostly repeats.", "note": "This is one small glass. Its step scatters from glass to glass by 0.6 to 1.2 V, depending on the layer, so only the mean of many is a prediction. A state's shares are as the DFT code divides it among the atoms, and another division would give other shares.", "zero_of_the_shifts": "The blank only adds HfO₂ to HfO₂, which should shift nothing, yet its vacuum step lies 0.26 ± 0.05 V from that of the stack with no layer, for an unknown cause. So the zero of these shifts is unsure by about that much, and those from the blank were mostly more negative than the measured ones. This layer's mean shift is negative from the blank and positive from the stack with no layer, so the calculation doesn't show which way it moves a threshold.", "threshold_shift_of_all_cells_V": {"mean": -0.218, "standard_error": 0.081, "cells": 128, "mean_from_the_stack_with_no_layer": 0.046}, "r2SCAN": {"vacuum_step_hafnia_less_silica_eV": -2.169, "slab_gap_eV": 3.756, "highest_filled_state_shares": {"O": 0.95, "Si": 0.03, "Hf": 0.0, "Al": 0.01, "Sr": 0.0}, "lowest_empty_state_shares": {"O": 0.39, "Si": 0.0, "Hf": 0.61, "Al": 0.0, "Sr": 0.0}, "threshold_shift_V": 1.171, "largest_force_left_eV_per_angstrom": 0.12, "dopants": {"Al": {"effective_coordination_number": 4.18, "oxygen_bond_angstrom": 1.8, "share_of_its_oxygens_on_Si": 0.54, "share_of_its_oxygens_on_Hf": 0.5}, "Sr": {"effective_coordination_number": 4.58, "oxygen_bond_angstrom": 2.556, "share_of_its_oxygens_on_Si": 0.91, "share_of_its_oxygens_on_Hf": 0.45}}, "Si_O_Si_bridges": 37, "oxygens_on_one_Si": 22, "O_O_bonds": 0}, "structure_from_the_learned_potentials": {"cell_angstrom": [10.5, 10.5, 29.0], "elements": "O O Si Si Si Si O Si O O O Si O O O O O O O O Si Si Si Si O O O O O O O Si O O O O O O Si O Si O O O Si Si Si Si O O Si Si Si O O O Si O O O O O O Si Si Si O O O O O O Hf O O O Hf O Hf O O Hf Hf O Hf O O O O Hf O Hf Hf O O O O O O O O O O O O O O O O Hf O O Hf Hf O Hf O O O O Hf Hf Hf O Hf Hf Hf Hf O O O O O O Hf O O O O Hf Hf O O Hf O Al Sr Al O O Sr O Al O O Al O O Al Al O O O", "tags": "0100001111100111010100100100001000100110110110111110111110110001001100001121112222212221222111221122212121111112122221121212122112112221121121211111111111111111111", "positions_angstrom": [[1.488, 1.186, 7.134], [3.469, 1.462, 9.998], [5.208, 3.607, 6.478], [2.001, 6.512, 8.699], [0.108, 1.765, 7.829], [2.524, 10.424, 6.908], [0.784, 1.74, 11.805], [0.598, 8.763, 15.84], [7.387, 0.89, 14.913], [8.273, 9.477, 13.342], [3.25, 1.611, 12.713], [10.142, 4.735, 8.129], [2.964, 9.984, 8.427], [9.646, 10.426, 10.464], [4.536, 9.67, 10.585], [1.951, 2.547, 14.893], [0.076, 7.246, 5.335], [9.611, 8.931, 16.455], [6.92, 10.474, 6.347], [5.89, 7.736, 11.681], [5.449, 0.636, 6.681], [6.545, 5.991, 6.62], [5.065, 6.279, 11.783], [3.738, 6.014, 6.343], [5.057, 3.62, 8.095], [6.758, 3.818, 10.035], [7.717, 6.801, 5.864], [5.443, 2.107, 6.001], [2.614, 6.814, 5.511], [1.752, 9.341, 5.976], [2.215, 6.802, 10.244], [5.653, 4.68, 9.158], [9.348, 0.839, 7.319], [1.266, 7.563, 7.703], [8.726, 8.058, 10.826], [9.539, 5.99, 7.308], [3.376, 6.123, 7.928], [0.993, 6.012, 12.427], [8.274, 3.842, 10.592], [9.103, 8.836, 6.45], [5.794, 9.363, 11.548], [0.404, 1.875, 9.375], [10.342, 3.314, 7.348], [1.685, 8.105, 16.963], [7.485, 1.78, 16.291], [9.23, 7.217, 6.264], [3.432, 2.232, 14.18], [7.017, 9.93, 14.241], [4.911, 5.539, 10.322], [9.184, 4.458, 9.412], [10.136, 1.445, 10.715], [4.172, 0.146, 9.306], [2.272, 5.726, 11.524], [7.067, 10.053, 10.873], [7.403, 4.263, 14.469], [2.496, 4.129, 11.253], [8.445, 5.088, 13.568], [7.96, 9.428, 8.544], [4.437, 3.44, 14.251], [8.79, 2.321, 10.952], [6.523, 4.466, 6.052], [3.907, 4.44, 5.915], [3.986, 0.092, 6.161], [8.383, 9.467, 10.116], [1.427, 7.761, 6.086], [8.323, 10.082, 7.117], [5.813, 5.472, 12.906], [3.538, 6.507, 12.291], [5.176, 6.732, 6.153], [1.083, 5.178, 8.739], [6.45, 5.825, 8.271], [5.37, 0.556, 8.3], [7.262, 1.768, 19.564], [1.995, 5.578, 15.204], [7.43, 4.133, 21.843], [9.479, 7.841, 19.199], [5.969, 7.505, 16.615], [0.644, 4.998, 18.104], [7.431, 7.914, 23.222], [0.435, 6.668, 21.64], [3.93, 4.139, 21.852], [5.681, 5.25, 22.126], [3.928, 7.917, 23.228], [9.161, 5.435, 19.902], [5.681, 0.006, 22.135], [0.43, 4.138, 21.852], [9.18, 1.368, 23.615], [5.409, 2.834, 19.33], [2.179, 1.373, 23.622], [3.93, 2.669, 23.246], [5.68, 1.37, 23.612], [0.469, 6.495, 19.534], [7.574, 6.687, 19.402], [0.467, 10.246, 18.277], [2.18, 9.065, 23.659], [2.18, 3.818, 23.665], [0.606, 7.806, 14.534], [7.151, 8.366, 18.28], [9.177, 3.814, 23.664], [0.433, 9.392, 21.842], [3.923, 1.42, 21.659], [2.115, 7.831, 19.471], [2.179, 6.623, 23.606], [3.238, 0.026, 17.88], [7.429, 1.416, 21.657], [6.184, 2.731, 16.433], [9.438, 2.601, 19.57], [5.7, 5.757, 19.914], [7.022, 5.906, 17.621], [5.706, 4.151, 17.726], [7.634, 0.812, 17.673], [3.918, 6.668, 21.642], [8.886, 9.532, 18.206], [0.432, 7.915, 23.227], [5.682, 9.061, 23.654], [2.18, 0.011, 22.14], [7.43, 9.388, 21.836], [9.916, 4.818, 14.267], [4.479, 7.56, 17.975], [3.929, 9.392, 21.842], [2.312, 1.26, 16.487], [0.43, 2.668, 23.247], [3.888, 1.411, 19.412], [9.182, 6.618, 23.594], [0.543, 1.355, 19.56], [9.18, 5.249, 22.126], [2.18, 5.255, 22.131], [3.797, 6.537, 19.554], [5.697, 0.424, 19.98], [5.683, 3.815, 23.665], [4.233, 7.835, 15.391], [2.212, 0.061, 20.076], [5.678, 6.621, 23.593], [0.432, 1.42, 21.66], [7.43, 2.666, 23.243], [2.184, 2.644, 19.809], [9.0, 0.177, 19.957], [9.179, 9.059, 23.652], [0.799, 2.459, 17.69], [9.537, 3.662, 17.934], [9.182, 0.005, 22.135], [6.7, 8.916, 15.441], [7.429, 6.662, 21.638], [3.131, 6.55, 16.357], [8.476, 4.596, 12.005], [2.55, 2.324, 11.253], [10.211, 2.376, 14.054], [5.669, 4.606, 14.409], [3.424, 2.633, 17.628], [8.319, 6.691, 13.576], [3.232, 9.43, 13.833], [8.918, 2.586, 16.282], [2.033, 9.362, 18.554], [5.714, 9.923, 13.122], [7.546, 3.574, 18.46], [0.712, 6.052, 14.128], [3.817, 0.95, 15.166], [1.279, 10.217, 15.462], [2.191, 3.825, 18.42], [8.475, 7.979, 12.52], [2.177, 5.351, 20.074], [5.198, 5.513, 15.958], [3.511, 5.143, 18.006]]}, "structure_after_r2SCAN": {"cell_angstrom": [10.5, 10.5, 29.0], "elements": "O O Si Si Si Si O Si O O O Si O O O O O O O O Si Si Si Si O O O O O O O Si O O O O O O Si O Si O O O Si Si Si Si O O Si Si Si O O O Si O O O O O O Si Si Si O O O O O O Hf O O O Hf O Hf O O Hf Hf O Hf O O O O Hf O Hf Hf O O O O O O O O O O O O O O O O Hf O O Hf Hf O Hf O O O O Hf Hf Hf O Hf Hf Hf Hf O O O O O O Hf O O O O Hf Hf O O Hf O Al Sr Al O O Sr O Al O O Al O O Al Al O O O", "tags": "0100001111100111010100100100001000100110110110111110111110110001001100001121112222212221222111221122212121111112122221121212122112112221121121211111111111111111111", "positions_angstrom": [[1.488, 1.186, 7.134], [3.463, 1.456, 9.969], [5.208, 3.607, 6.478], [2.001, 6.512, 8.699], [0.108, 1.765, 7.829], [2.524, 10.424, 6.908], [0.696, 1.713, 11.8], [0.574, 8.479, 15.679], [7.38, 0.56, 14.821], [8.332, 9.228, 13.286], [3.152, 1.373, 12.614], [10.142, 4.735, 8.129], [2.964, 9.984, 8.427], [9.674, 10.325, 10.477], [4.551, 9.652, 10.565], [2.027, 2.312, 14.858], [0.076, 7.246, 5.335], [9.571, 8.521, 16.269], [6.92, 10.474, 6.347], [5.778, 7.589, 11.568], [5.449, 0.636, 6.681], [6.545, 5.991, 6.62], [4.987, 6.156, 11.765], [3.738, 6.014, 6.343], [5.057, 3.62, 8.095], [6.742, 3.819, 10.03], [7.717, 6.801, 5.864], [5.443, 2.107, 6.001], [2.614, 6.814, 5.511], [1.752, 9.341, 5.976], [2.235, 6.77, 10.245], [5.653, 4.68, 9.158], [9.348, 0.839, 7.319], [1.266, 7.563, 7.703], [8.803, 7.932, 10.748], [9.539, 5.99, 7.308], [3.376, 6.123, 7.928], [0.86, 5.878, 12.256], [8.265, 3.748, 10.526], [9.103, 8.836, 6.45], [5.792, 9.209, 11.496], [0.43, 1.816, 9.374], [10.342, 3.314, 7.348], [1.679, 7.765, 16.743], [7.442, 1.39, 16.211], [9.23, 7.217, 6.264], [3.461, 1.939, 14.073], [7.042, 9.596, 14.173], [4.817, 5.451, 10.301], [9.182, 4.441, 9.402], [10.1, 1.371, 10.672], [4.172, 0.146, 9.306], [2.219, 5.619, 11.461], [7.095, 9.889, 10.885], [7.389, 4.098, 14.422], [2.47, 4.029, 11.226], [8.455, 4.89, 13.525], [7.96, 9.428, 8.544], [4.534, 3.088, 14.096], [8.707, 2.188, 10.754], [6.523, 4.466, 6.052], [3.907, 4.44, 5.915], [3.986, 0.092, 6.161], [8.415, 9.368, 10.102], [1.427, 7.761, 6.086], [8.323, 10.082, 7.117], [5.76, 5.342, 12.869], [3.46, 6.368, 12.313], [5.176, 6.732, 6.153], [1.083, 5.178, 8.739], [6.45, 5.825, 8.271], [5.37, 0.556, 8.3], [7.187, 1.228, 19.427], [2.01, 5.332, 14.938], [7.355, 3.492, 21.659], [9.403, 7.263, 18.969], [5.949, 7.114, 16.478], [0.584, 4.521, 17.937], [7.356, 7.273, 23.038], [0.36, 6.026, 21.456], [3.855, 3.498, 21.668], [5.606, 4.608, 21.942], [3.854, 7.276, 23.043], [9.108, 4.842, 19.697], [5.606, -0.636, 21.95], [0.355, 3.497, 21.668], [9.105, 0.727, 23.43], [5.357, 2.281, 19.255], [2.104, 0.732, 23.438], [3.855, 2.028, 23.062], [5.606, 0.729, 23.428], [0.402, 5.975, 19.358], [7.513, 6.148, 19.217], [0.382, 9.69, 18.157], [2.106, 8.424, 23.474], [2.105, 3.176, 23.481], [0.611, 7.604, 14.318], [7.08, 7.871, 18.173], [9.102, 3.172, 23.48], [0.358, 8.751, 21.658], [3.848, 0.778, 21.475], [2.028, 7.276, 19.236], [2.104, 5.981, 23.421], [3.159, -0.406, 17.708], [7.354, 0.774, 21.473], [6.122, 2.304, 16.362], [9.349, 2.012, 19.456], [5.615, 5.155, 19.704], [6.986, 5.408, 17.462], [5.617, 3.672, 17.678], [7.6, 0.352, 17.533], [3.843, 6.027, 21.457], [8.812, 9.016, 18.034], [0.357, 7.274, 23.043], [5.607, 8.42, 23.47], [2.105, -0.63, 21.956], [7.355, 8.747, 21.652], [9.921, 4.602, 14.221], [4.456, 7.122, 17.87], [3.854, 8.751, 21.658], [2.332, 0.929, 16.358], [0.355, 2.027, 23.062], [3.837, 0.867, 19.281], [9.106, 5.977, 23.41], [0.486, 0.805, 19.386], [9.105, 4.608, 21.942], [2.105, 4.614, 21.947], [3.74, 6.032, 19.365], [5.623, -0.167, 19.806], [5.608, 3.174, 23.48], [4.246, 7.515, 15.295], [2.162, -0.541, 19.9], [5.604, 5.98, 23.408], [0.357, 0.779, 21.475], [7.355, 2.025, 23.058], [2.12, 2.068, 19.703], [8.923, -0.426, 19.802], [9.104, 8.417, 23.468], [0.75, 1.986, 17.596], [9.44, 3.221, 17.927], [9.107, -0.636, 21.951], [6.742, 8.555, 15.361], [7.354, 6.02, 21.454], [3.144, 6.161, 16.178], [8.506, 4.379, 11.985], [2.493, 2.235, 11.216], [10.254, 2.171, 14.08], [5.653, 4.354, 14.289], [3.422, 2.236, 17.58], [8.371, 6.495, 13.477], [3.229, 9.084, 13.704], [8.84, 2.25, 16.227], [1.982, 8.857, 18.344], [5.732, 9.665, 13.099], [7.449, 3.084, 18.423], [0.676, 5.845, 13.966], [3.814, 0.621, 15.026], [1.208, 9.962, 15.36], [2.135, 3.372, 18.386], [8.691, 7.781, 12.451], [2.126, 4.742, 19.879], [5.117, 5.166, 15.845], [3.427, 4.714, 17.82]]}, "run_times": ["melt and quench of 2 cells with the learned potential PET-MAD, 64 runs (163 atoms): 3,071 to 5,896 s each on 4 vCPUs (AMD EPYC, Intel Xeon).", "r²SCAN relaxation, 128 runs (163 atoms): 116 to 960 s each on 16 vCPUs (AMD EPYC, Intel Xeon).", "HSE06 single point, 4 runs (163 atoms): 497 to 855 s each on 16 vCPUs (AMD EPYC, Intel Xeon)."]}